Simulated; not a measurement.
{"formula": "Ba4B11O20F", "space_group": "Cmc2_1", "property": "relaxed structure and ground state", "method": {"name": "AM05", "program": "VASP 6.6.1", "in_general": "The crystal is relaxed with density functional theory in VASP, a plane-wave PAW code, using AM05, a GGA functional, with spin. DFT starts from a learned potential's guess (PET-MAD or PET-OMat) where that lies near the starting structure, and from the starting structure too where the guess goes far. A few collinear magnetic orders are tried wherever a moment survives, and the relaxation keeps the starting symmetry unless such an order lowers it. All this is at 0 K, for perfectly ordered crystals, without zero-point energy, spin–orbit coupling, a Hubbard U or long-range dispersion forces. VASP gives the energies, forces and stresses, and our own optimiser moves the atoms and the cell, with the stress corrected for the finite cutoff."}, "values": {"volume_Å3_per_atom": 12.3, "density_g_per_cm3": 3.78, "band_gap_eV": 5.11, "least_direct_gap_eV": 5.14, "magnetic_order": "none"}, "structure": {"cell": {"a": 18.949, "b": 10.777, "c": 8.675}, "sites": [["Ba", "4a", 0, 0.086, 0], ["Ba", "4a", 0, 0.3279, 0.3593], ["Ba", "8b", 0.1753, 0.247, 0.6989], ["B", "4a", 0, 0.3175, 0.7633], ["B", "8b", 0.065, 0.4095, -0.006], ["B", "8b", 0.1481, 0.2518, 0.0961], ["B", "8b", 0.1645, 0.0991, 0.3082], ["B", "8b", 0.1825, 0.0316, 0.0436], ["B", "8b", 0.1886, 0.4649, 0.0193], ["O", "4a", 0, 0.2395, 0.6425], ["O", "4a", 0, 0.4706, 0.0321], ["O", "8b", 0.063, 0.3544, 0.8347], ["O", "8b", 0.0796, 0.3098, 0.1043], ["O", "8b", 0.1211, 0.4943, 0.497], ["O", "8b", 0.1442, 0.1414, -0.0037], ["O", "8b", 0.1572, 0.0801, 0.4632], ["O", "8b", 0.168, 0.0011, 0.2082], ["O", "8b", 0.1706, 0.2184, 0.2553], ["O", "8b", 0.2029, 0.3395, 0.0345], ["O", "8b", 0.2409, 0.4471, 0.5243], ["F", "4a", 0, 0.0845, 0.2916]], "relaxed_in": "AM05", "starting_structure": "a measured one from the Crystallography Open Database", "before_relaxation": {"space_group": "Cmc2_1", "cell": {"a": 18.811, "b": 10.715, "c": 8.603}, "sites": [["Ba", "4a", 0, 0.0865, 0], ["Ba", "4a", 0, 0.3266, 0.3717], ["Ba", "8b", 0.1743, 0.2508, 0.7132], ["B", "4a", 0, 0.3301, 0.7835], ["B", "8b", 0.0645, 0.4166, 0.0134], ["B", "8b", 0.1469, 0.2542, 0.1118], ["B", "8b", 0.1617, 0.0993, 0.3238], ["B", "8b", 0.1805, 0.0322, 0.059], ["B", "8b", 0.1903, 0.4664, 0.0361], ["O", "4a", 0, 0.2413, 0.6697], ["O", "4a", 0, 0.4785, 0.0554], ["O", "8b", 0.0621, 0.3686, 0.8509], ["O", "8b", 0.079, 0.3133, 0.1162], ["O", "8b", 0.1223, 0.4896, 0.5211], ["O", "8b", 0.143, 0.1431, 0.0106], ["O", "8b", 0.1534, 0.0794, 0.4788], ["O", "8b", 0.1665, 0.0025, 0.2238], ["O", "8b", 0.168, 0.2201, 0.2725], ["O", "8b", 0.2033, 0.3413, 0.0495], ["O", "8b", 0.2431, 0.4474, 0.5357], ["F", "4a", 0, 0.0881, 0.2976]]}}, "measured": ["Measured at an unlisted temperature: a = 18.811 Å, b = 10.715 Å and c = 8.603 Å (Wu et al., Journal of the American Chemical Society, 2013; COD 4119492). The relaxed volume is 2.2% larger. In the measured cell, the relaxed fractional coordinates put every atom within 0.16 Å of its measured place."], "notes_on_the_results": {"notes": ["Relaxed Ba₄B₁₁O₂₀F: space group Cmc2_1, 72 atoms in the primitive cell, 12.30 Å³ per atom, 3.78 g/cm³", "Neighbours: Ba1 has 2 F at 2.53 and 2.58 Å and 4 O (2 at 2.80 and 2 at 2.99 Å) [5 more O at 3.44 to 3.51 Å]. Ba2 has 7 O (4 at 2.63 to 2.69 and 3 at 3.15 to 3.23 Å) and 1 F at 2.69 Å [4 more O at 3.56 to 3.63 Å]. Ba3 has 10 O at 2.68 to 3.36 Å [4 more O at 3.86 to 3.94 Å]. B1, B4 and B6 have 3 O at 1.34 to 1.40 Å. B2, B3 and B5 have 4 O at 1.44 to 1.50 Å. O1 has 1 B at 1.34 Å and 3 Ba (1 at 2.63 and 2 at 3.36 Å). O2, O3, O7, O8 and O11 have 2 B at 1.37 to 1.50 Å (116 to 127° apart) and 1 Ba at 2.64 to 2.91 Å. O4, O6 and O10 have 2 B at 1.39 to 1.50 Å (117 to 121° apart) and 2 Ba at 2.69 to 3.12 Å. O5 has 2 B at 1.37 and 1.49 Å (117° apart) and 2 Ba at 3.15 and 3.35 Å. O9 has 2 B at 1.37 and 1.49 Å (121° apart) and 1 Ba at 2.98 Å. F has 3 Ba (1 at 2.53, 1 at 2.58 and 1 at 2.69 Å). The shortest Ba–B distance is 3.23 Å.", "DFT ends in this structure both from the starting structure and from a learned potential's guess.", "Elemental O couldn't be calculated in AM05, so there is no formation energy.", "Elemental F couldn't be calculated in AM05, so there is no formation energy.", "Magnetism: no moments survive from a start with parallel spins.", "Band gap (AM05): 5.11 eV, indirect, from the zone-boundary point k = (1, 0, 0) to Γ. The least direct gap is 5.14 eV, at Γ. Here k is in the reciprocal axes of the conventional cell."]}, "run_times": {"this_calculation": ["The learned potential PET-MAD, first guess at the structure, which DFT may not use (72 atoms): 32 s on 4 vCPUs (AMD EPYC).", "VASP, AM05 single point, 3 runs (72 atoms): from 7.1 min (9 k-points, spin-polarised, light settings) to 10 min (36 k-points) on 32 vCPUs, summing to 27 min.", "The learned potential PET-OMat, finite-difference Hessian to precondition DFT's relaxation, 2 runs (72 atoms): 31 to 34 s each on 4 vCPUs (Intel Xeon).", "VASP, AM05 relaxation, 2 runs (72 atoms): 28 min (9 k-points, 8 steps) and 43 min (6 k-points, 5 steps) on 32 vCPUs (AMD EPYC).", "VASP, AM05 single point with band energies (72 atoms, 16 k-points, bands at 48 k-points): 37 min on 32 vCPUs (AMD EPYC).", "Together these used 72 vCPU-hours."]}}